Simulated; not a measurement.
{"material": "amorphous Zr₀.₇Y₀.₃O₁.₈₅ on Ge", "family": "amorphous insulators on silicon, germanium and other cubic channels", "design": {"channel": "Ge", "host": "Zr", "guest": "Y", "share": 0.3, "nitrogen": 0}, "what": "one periodic stack of amorphous Zr₀.₇Y₀.₃O₁.₈₅ and Ge(001), with two interfaces", "formula": "Y12Zr28Ge88O90", "method": "A stack is periodic, with two abrupt interfaces on Ge(001), and has no native oxide, interlayer, hydrogen or fixed charge. The insulator has just enough extra anions to take the electrons of the faces' cut bonds. The insulator was melted and quenched between the faces by the learned potential PET-MAD, with every mass set to 25 u, under restraints that keep the channel whole, its back bonds free of anions, the anions apart and the film unpolarised. Then r²SCAN relaxed it for up to about eight steps at one k-point, with the channel's inner planes held, and lined up the two sides by the potentials at their atoms. The insulator's edges are medians over 6 cells of the glass alone, which PET-MAD quenched and r²SCAN relaxed. They are from PBE0 with 1/ε∞ of exact exchange, in one snapshot of PET-MAD's zero-point and 300 K vibrations. The channel's edges are HSE06's at r²SCAN's lattice, with the valence edge raised as spin–orbit coupling raises r²SCAN's. The code is our DFT code, but for the channel's lattice and spin–orbit shift and the glass's ε∞, which are VASP's.", "check_against_measurements": {"summary": "This method failed its check, against internal photoemission from one group on 12 channels and photoemission from seven groups on silicon. Between channels, a change in the insulator's conduction edge over the channel's valence edge was 0.68 eV off (root mean square), where 0.5 was allowed and predicting no change gives 0.70. A change of insulator was 0.69 eV off for electrons, against 0.64, and 0.87 for holes, against 0.92. Without silica, both were about twice as far off as predicting no change. Against internal photoemission, the conduction edges of insulators other than silica lay 0.5 eV too low on silicon, on average, and 0.5 eV too high on germanium. Barriers for holes were 0.7 eV too high on average, and Al₂O₃'s and HfO₂'s on silicon 0.9 to 2.3 eV too high. Nine of the alloy channels weren't compared, SiGe among them. The channel's gap, which the barrier for electrons subtracts, is unchecked, as are the density, the permittivity and the bonds.", "properties": {}}, "caveats": ["The potential feels no long-range field, and it sets where the ions near the interface end up, and so the interface's dipole. Melting eight pairs again in r²SCAN moved their mean barriers by up to 0.7 eV, and the standard errors leave that out.", "A stack has a gap if r²SCAN gives it over 0.3 eV at its one k-point. The others are averaged in, and the mean is unsound if they are the majority.", "By our own rule, a cell is partly crystallised if its cations' strongest Bragg peak is over half a perfect crystal's. Glassy ones have 0.15 to 0.4 of it, and some lie between.", "The hybrid's gaps of these glasses can miss those of real films by about 2 eV either way. Silica's is 9.9 eV against a measured 8.9 (Afanas'ev and Stesmans, 2000)."], "this_stack": {"electron_barrier_ev": 2.024, "hole_barrier_ev": 3.135, "r2scan_gap_at_one_k_point_ev": 0.829}, "mean_of_all_stacks": {"electron_barrier_ev": 2.369, "hole_barrier_ev": 2.79, "percent_with_a_gap": 100.0}, "partly_crystallised": false, "strongest_bragg_peak_of_the_cations": 0.284, "mean_atom_of_the_channel_faces": {"bonds_to_insulator_anions": 2.062, "bonds_to_insulator_cations": 0.0, "bonds_along_the_face": 0.0, "share_with_under_four_bonds": 0.0}, "largest_force_left_ev_angstrom": 0.1, "quench_ps": 13.8, "structure_from_learned_potential": {"lattice_angstrom": [[11.361, 0.0, 0.0], [0.0, 11.361, 0.0], [0.0, 0.0, 30.386]], "sites_fractional": [["Ge", 0.9803, 0.9754, 0.4675], ["Ge", 0.2823, 0.2419, 0.4739], ["Ge", 0.9799, 0.4952, 0.4607], ["Ge", 0.2898, 0.7764, 0.4693], ["Ge", 0.4924, 0.9913, 0.4602], ["Ge", 0.7624, 0.2978, 0.4721], ["Ge", 0.4758, 0.4764, 0.4618], ["Ge", 0.7658, 0.7689, 0.4771], ["Ge", 0.1267, 0.3608, 0.4268], ["Ge", 0.3748, 0.1232, 0.4161], ["Ge", 0.1266, 0.8682, 0.4238], ["Ge", 0.3764, 0.6287, 0.4183], ["Ge", 0.6232, 0.3752, 0.4179], ["Ge", 0.8707, 0.132, 0.4274], ["Ge", 0.6312, 0.8662, 0.4225], ["Ge", 0.8684, 0.6384, 0.4203], ["Ge", 0.9997, 0.2469, 0.3767], ["Ge", 0.2446, 0.9962, 0.3745], ["Ge", 0.0025, 0.7512, 0.3742], ["Ge", 0.2441, 0.4963, 0.3764], ["Ge", 0.5007, 0.2496, 0.3722], ["Ge", 0.7498, 0.0039, 0.3772], ["Ge", 0.5047, 0.7496, 0.3734], ["Ge", 0.7493, 0.5048, 0.3741], ["Ge", 0.125, 0.125, 0.3272], ["Ge", 0.375, 0.375, 0.3272], ["Ge", 0.125, 0.625, 0.3272], ["Ge", 0.375, 0.875, 0.3272], ["Ge", 0.625, 0.125, 0.3272], ["Ge", 0.875, 0.375, 0.3272], ["Ge", 0.625, 0.625, 0.3272], ["Ge", 0.875, 0.875, 0.3272], ["Ge", 0.0, 0.0, 0.2804], ["Ge", 0.25, 0.25, 0.2804], ["Ge", 0.0, 0.5, 0.2804], ["Ge", 0.25, 0.75, 0.2804], ["Ge", 0.5, 0.0, 0.2804], ["Ge", 0.75, 0.25, 0.2804], ["Ge", 0.5, 0.5, 0.2804], ["Ge", 0.75, 0.75, 0.2804], ["Ge", 0.125, 0.375, 0.2337], ["Ge", 0.375, 0.125, 0.2337], ["Ge", 0.125, 0.875, 0.2337], ["Ge", 0.375, 0.625, 0.2337], ["Ge", 0.625, 0.375, 0.2337], ["Ge", 0.875, 0.125, 0.2337], ["Ge", 0.625, 0.875, 0.2337], ["Ge", 0.875, 0.625, 0.2337], ["Ge", 0.0, 0.25, 0.1869], ["Ge", 0.25, 0.0, 0.1869], ["Ge", 0.0, 0.75, 0.1869], ["Ge", 0.25, 0.5, 0.1869], ["Ge", 0.5, 0.25, 0.1869], ["Ge", 0.75, 0.0, 0.1869], ["Ge", 0.5, 0.75, 0.1869], ["Ge", 0.75, 0.5, 0.1869], ["Ge", 0.125, 0.125, 0.1402], ["Ge", 0.375, 0.375, 0.1402], ["Ge", 0.125, 0.625, 0.1402], ["Ge", 0.375, 0.875, 0.1402], ["Ge", 0.625, 0.125, 0.1402], ["Ge", 0.875, 0.375, 0.1402], ["Ge", 0.625, 0.625, 0.1402], ["Ge", 0.875, 0.875, 0.1402], ["Ge", 0.9961, 0.0057, 0.0895], ["Ge", 0.2479, 0.2521, 0.091], ["Ge", 0.0019, 0.5042, 0.0904], ["Ge", 0.2441, 0.7536, 0.0927], ["Ge", 0.5051, 0.0, 0.0911], ["Ge", 0.7522, 0.246, 0.0917], ["Ge", 0.501, 0.5048, 0.0947], ["Ge", 0.7384, 0.7579, 0.0929], ["Ge", 0.1303, 0.3797, 0.0405], ["Ge", 0.3813, 0.1323, 0.0459], ["Ge", 0.1217, 0.8793, 0.0436], ["Ge", 0.3796, 0.634, 0.0486], ["Ge", 0.6354, 0.3865, 0.051], ["Ge", 0.8741, 0.1314, 0.0369], ["Ge", 0.6415, 0.8942, 0.0394], ["Ge", 0.8659, 0.6349, 0.0485], ["Ge", 0.9838, 0.2849, 0.9894], ["Ge", 0.2715, 0.9889, 0.0011], ["Ge", 0.9723, 0.768, 0.9996], ["Ge", 0.2872, 0.4948, 0.9981], ["Ge", 0.4962, 0.2858, 0.005], ["Ge", 0.7848, 0.0146, 0.9726], ["Ge", 0.4807, 0.7763, 0.0006], ["Ge", 0.7705, 0.4912, 0.0002], ["O", 0.6941, 0.3087, 0.5251], ["O", 0.774, 0.287, 0.874], ["Y", 0.5285, 0.516, 0.9193], ["O", 0.1278, 0.7214, 0.7591], ["Zr", 0.6433, 0.7738, 0.6001], ["Y", 0.0864, 0.4878, 0.9049], ["O", 0.1513, 0.2155, 0.6063], ["O", 0.4501, 0.0078, 0.7795], ["O", 0.2988, 0.6886, 0.6069], ["O", 0.51, 0.9533, 0.6817], ["Zr", 0.0579, 0.4483, 0.5579], ["Zr", 0.5489, 0.5229, 0.6499], ["O", 0.0771, 0.4661, 0.6301], ["Zr", 0.3747, 0.2827, 0.8508], ["Zr", 0.0335, 0.9942, 0.8123], ["O", 0.8917, 0.4101, 0.9762], ["Zr", 0.9389, 0.1914, 0.8803], ["O", 0.0161, 0.0027, 0.8847], ["O", 0.1033, 0.1612, 0.8406], ["Zr", 0.3772, 0.8865, 0.8142], ["O", 0.9439, 0.6047, 0.8709], ["O", 0.3789, 0.3639, 0.4808], ["Zr", 0.3752, 0.5833, 0.5596], ["O", 0.9448, 0.8235, 0.8195], ["Zr", 0.0436, 0.6467, 0.8131], ["O", 0.824, 0.1197, 0.9276], ["O", 0.0332, 0.2712, 0.9337], ["O", 0.3753, 0.9062, 0.4902], ["O", 0.7077, 0.2272, 0.7565], ["Zr", 0.6643, 0.2343, 0.5852], ["Y", 0.7109, 0.5231, 0.5533], ["O", 0.2512, 0.5656, 0.9462], ["O", 0.2237, 0.448, 0.7053], ["O", 0.0696, 0.6874, 0.6532], ["O", 0.6892, 0.5289, 0.9546], ["O", 0.8817, 0.8825, 0.9666], ["O", 0.3061, 0.6684, 0.6951], ["Zr", 0.1818, 0.079, 0.6526], ["Y", 0.9547, 0.809, 0.9008], ["O", 0.76, 0.8431, 0.8798], ["O", 0.4947, 0.8749, 0.584], ["O", 0.4112, 0.4056, 0.9769], ["Y", 0.3203, 0.288, 0.5892], ["O", 0.3753, 0.7292, 0.7851], ["Zr", 0.3213, 0.2929, 0.7175], ["O", 0.0214, 0.3035, 0.53], ["O", 0.5443, 0.0573, 0.5089], ["O", 0.853, 0.723, 0.6986], ["O", 0.6931, 0.7236, 0.7665], ["O", 0.519, 0.5279, 0.5139], ["O", 0.2439, 0.4542, 0.5586], ["O", 0.2045, 0.9375, 0.8225], ["O", 0.901, 0.489, 0.6927], ["O", 0.7373, 0.8998, 0.6309], ["O", 0.7144, 0.7194, 0.5294], ["Zr", 0.8375, 0.0621, 0.6454], ["Zr", 0.2069, 0.0129, 0.8914], ["Y", 0.37, 0.8327, 0.6506], ["O", 0.5943, 0.2328, 0.9658], ["O", 0.3756, 0.8759, 0.8817], ["O", 0.6631, 0.4968, 0.7016], ["Zr", 0.1157, 0.3257, 0.8095], ["O", 0.5144, 0.2816, 0.804], ["Y", 0.6818, 0.8535, 0.7042], ["O", 0.5626, 0.8108, 0.8311], ["O", 0.3504, 0.2007, 0.6562], ["O", 0.1643, 0.842, 0.9114], ["O", 0.0605, 0.0255, 0.5117], ["O", 0.2273, 0.3768, 0.8654], ["Zr", 0.509, 0.1195, 0.667], ["O", 0.4402, 0.5105, 0.7743], ["O", 0.3062, 0.0046, 0.608], ["Zr", 0.2215, 0.5703, 0.6488], ["O", 0.17, 0.2015, 0.7019], ["O", 0.6799, 0.4888, 0.7863], ["O", 0.1473, 0.5072, 0.7899], ["O", 0.4906, 0.1972, 0.726], ["Y", 0.0153, 0.1393, 0.5635], ["O", 0.5418, 0.6137, 0.5872], ["Zr", 0.5829, 0.1154, 0.7917], ["O", 0.0055, 0.9977, 0.748], ["Zr", 0.7908, 0.5829, 0.737], ["O", 0.302, 0.1729, 0.5269], ["O", 0.2083, 0.9192, 0.682], ["O", 0.8415, 0.4336, 0.4823], ["Zr", 0.6482, 0.1915, 0.9054], ["O", 0.6453, 0.0021, 0.9455], ["O", 0.6448, 0.5749, 0.864], ["Y", 0.0514, 0.8272, 0.7067], ["O", 0.9921, 0.2816, 0.7612], ["O", 0.9853, 0.369, 0.8551], ["O", 0.7026, 0.9758, 0.7781], ["O", 0.0127, 0.0271, 0.6307], ["O", 0.4984, 0.1582, 0.5892], ["O", 0.0088, 0.6828, 0.9535], ["Zr", 0.5787, 0.3767, 0.7499], ["O", 0.0467, 0.5599, 0.5067], ["Zr", 0.2807, 0.5955, 0.7553], ["Zr", 0.2872, 0.717, 0.9058], ["O", 0.8692, 0.8808, 0.4908], ["O", 0.4651, 0.4046, 0.6966], ["O", 0.889, 0.1066, 0.817], ["O", 0.5965, 0.0796, 0.8573], ["O", 0.5605, 0.7224, 0.6606], ["O", 0.3642, 0.8725, 0.9795], ["O", 0.4954, 0.7156, 0.9449], ["O", 0.5129, 0.3292, 0.8905], ["O", 0.6358, 0.3994, 0.6077], ["Zr", 0.919, 0.5927, 0.641], ["O", 0.7531, 0.6372, 0.617], ["O", 0.8033, 0.003, 0.7057], ["O", 0.1678, 0.6431, 0.8648], ["O", 0.9042, 0.1997, 0.6837], ["O", 0.8233, 0.15, 0.5835], ["O", 0.6724, 0.162, 0.6484], ["Zr", 0.4163, 0.0125, 0.555], ["O", 0.8969, 0.5037, 0.5804], ["O", 0.3802, 0.4744, 0.6229], ["O", 0.297, 0.6901, 0.5163], ["O", 0.9032, 0.5607, 0.7872], ["O", 0.3388, 0.1236, 0.8685], ["O", 0.417, 0.6195, 0.8678], ["Y", 0.0318, 0.3411, 0.6926], ["Zr", 0.5327, 0.6261, 0.8165], ["Zr", 0.7462, 0.8418, 0.815], ["O", 0.222, 0.0615, 0.9539], ["Y", 0.5733, 0.8686, 0.9026], ["O", 0.2817, 0.2857, 0.7832], ["Zr", 0.8661, 0.1409, 0.7483], ["Y", 0.8059, 0.4732, 0.8467]]}, "structure_after_r2scan": {"lattice_angstrom": [[11.361, 0.0, 0.0], [0.0, 11.361, 0.0], [0.0, 0.0, 30.386]], "sites_fractional": [["Ge", 0.9815, 0.9701, 0.4684], ["Ge", 0.2865, 0.2436, 0.4743], ["Ge", 0.982, 0.4905, 0.4612], ["Ge", 0.2898, 0.7717, 0.4696], ["Ge", 0.4942, 0.9874, 0.4612], ["Ge", 0.7655, 0.2942, 0.4715], ["Ge", 0.4779, 0.4747, 0.4618], ["Ge", 0.7681, 0.7643, 0.4772], ["Ge", 0.1269, 0.3576, 0.4275], ["Ge", 0.3778, 0.1217, 0.4176], ["Ge", 0.1266, 0.8669, 0.4241], ["Ge", 0.377, 0.6267, 0.4186], ["Ge", 0.625, 0.373, 0.4184], ["Ge", 0.8745, 0.1282, 0.4282], ["Ge", 0.6316, 0.8627, 0.4235], ["Ge", 0.8718, 0.6338, 0.4209], ["Ge", 0.9999, 0.2461, 0.3762], ["Ge", 0.2457, 0.9962, 0.3745], ["Ge", 0.0022, 0.7504, 0.3737], ["Ge", 0.2435, 0.4953, 0.3763], ["Ge", 0.5009, 0.2491, 0.3722], ["Ge", 0.7498, 0.0026, 0.3773], ["Ge", 0.504, 0.7484, 0.3731], ["Ge", 0.7494, 0.504, 0.3738], ["Ge", 0.125, 0.125, 0.3272], ["Ge", 0.375, 0.375, 0.3272], ["Ge", 0.125, 0.625, 0.3272], ["Ge", 0.375, 0.875, 0.3272], ["Ge", 0.625, 0.125, 0.3272], ["Ge", 0.875, 0.375, 0.3272], ["Ge", 0.625, 0.625, 0.3272], ["Ge", 0.875, 0.875, 0.3272], ["Ge", 0.0, 0.0, 0.2804], ["Ge", 0.25, 0.25, 0.2804], ["Ge", 0.0, 0.5, 0.2804], ["Ge", 0.25, 0.75, 0.2804], ["Ge", 0.5, 0.0, 0.2804], ["Ge", 0.75, 0.25, 0.2804], ["Ge", 0.5, 0.5, 0.2804], ["Ge", 0.75, 0.75, 0.2804], ["Ge", 0.125, 0.375, 0.2337], ["Ge", 0.375, 0.125, 0.2337], ["Ge", 0.125, 0.875, 0.2337], ["Ge", 0.375, 0.625, 0.2337], ["Ge", 0.625, 0.375, 0.2337], ["Ge", 0.875, 0.125, 0.2337], ["Ge", 0.625, 0.875, 0.2337], ["Ge", 0.875, 0.625, 0.2337], ["Ge", 0.0, 0.25, 0.1869], ["Ge", 0.25, 0.0, 0.1869], ["Ge", 0.0, 0.75, 0.1869], ["Ge", 0.25, 0.5, 0.1869], ["Ge", 0.5, 0.25, 0.1869], ["Ge", 0.75, 0.0, 0.1869], ["Ge", 0.5, 0.75, 0.1869], ["Ge", 0.75, 0.5, 0.1869], ["Ge", 0.125, 0.125, 0.1402], ["Ge", 0.375, 0.375, 0.1402], ["Ge", 0.125, 0.625, 0.1402], ["Ge", 0.375, 0.875, 0.1402], ["Ge", 0.625, 0.125, 0.1402], ["Ge", 0.875, 0.375, 0.1402], ["Ge", 0.625, 0.625, 0.1402], ["Ge", 0.875, 0.875, 0.1402], ["Ge", 0.9961, 0.0052, 0.0905], ["Ge", 0.2469, 0.2521, 0.0917], ["Ge", 0.0022, 0.5031, 0.0912], ["Ge", 0.244, 0.7531, 0.0931], ["Ge", 0.5048, 0.9995, 0.091], ["Ge", 0.7531, 0.2446, 0.093], ["Ge", 0.4993, 0.5056, 0.0958], ["Ge", 0.7387, 0.7577, 0.0933], ["Ge", 0.1286, 0.379, 0.0405], ["Ge", 0.3775, 0.1301, 0.0462], ["Ge", 0.1193, 0.8775, 0.0444], ["Ge", 0.3787, 0.633, 0.0487], ["Ge", 0.6306, 0.3823, 0.0539], ["Ge", 0.8729, 0.1285, 0.0378], ["Ge", 0.6391, 0.8912, 0.0387], ["Ge", 0.8641, 0.6307, 0.0498], ["Ge", 0.9782, 0.284, 0.9916], ["Ge", 0.2668, 0.988, 0.0019], ["Ge", 0.9694, 0.765, 0.0017], ["Ge", 0.2868, 0.492, 0.9996], ["Ge", 0.4954, 0.2813, 0.0071], ["Ge", 0.7807, 0.0065, 0.976], ["Ge", 0.4779, 0.7749, 0.0005], ["Ge", 0.7613, 0.4876, 0.0039], ["O", 0.6961, 0.3003, 0.5246], ["O", 0.7732, 0.2748, 0.8761], ["Y", 0.5267, 0.5068, 0.9201], ["O", 0.1287, 0.7067, 0.76], ["Zr", 0.6455, 0.7619, 0.5974], ["Y", 0.0914, 0.4696, 0.9038], ["O", 0.1506, 0.206, 0.6077], ["O", 0.455, 0.9934, 0.7803], ["O", 0.302, 0.6769, 0.6072], ["O", 0.5101, 0.943, 0.6816], ["Zr", 0.0569, 0.4417, 0.5584], ["Zr", 0.5509, 0.5125, 0.6494], ["O", 0.0761, 0.4546, 0.6312], ["Zr", 0.3759, 0.2731, 0.8513], ["Zr", 0.0309, 0.9824, 0.8135], ["O", 0.8772, 0.4013, 0.9803], ["Zr", 0.9376, 0.18, 0.882], ["O", 0.0119, 0.9915, 0.8854], ["O", 0.1078, 0.1478, 0.844], ["Zr", 0.3738, 0.8733, 0.8129], ["O", 0.9461, 0.5872, 0.8722], ["O", 0.3791, 0.3674, 0.4847], ["Zr", 0.3768, 0.5749, 0.5587], ["O", 0.9458, 0.811, 0.8219], ["Zr", 0.0434, 0.6339, 0.814], ["O", 0.8253, 0.1124, 0.9315], ["O", 0.028, 0.2734, 0.9358], ["O", 0.3745, 0.9022, 0.4908], ["O", 0.7073, 0.2164, 0.7582], ["Zr", 0.6625, 0.2222, 0.5839], ["Y", 0.7122, 0.5117, 0.5526], ["O", 0.2505, 0.5578, 0.9471], ["O", 0.2226, 0.435, 0.7059], ["O", 0.0726, 0.6748, 0.6541], ["O", 0.6783, 0.5309, 0.9595], ["O", 0.8793, 0.877, 0.9687], ["O", 0.3055, 0.6545, 0.6953], ["Zr", 0.1821, 0.0667, 0.6526], ["Y", 0.954, 0.7993, 0.9021], ["O", 0.7584, 0.8311, 0.8805], ["O", 0.4956, 0.8646, 0.584], ["O", 0.4099, 0.4009, 0.9798], ["Y", 0.3197, 0.2782, 0.5897], ["O", 0.3743, 0.7139, 0.7855], ["Zr", 0.3206, 0.2796, 0.7176], ["O", 0.021, 0.2957, 0.5313], ["O", 0.5458, 0.0491, 0.5109], ["O", 0.8553, 0.7097, 0.6977], ["O", 0.6952, 0.7155, 0.7648], ["O", 0.5235, 0.5258, 0.5137], ["O", 0.2415, 0.4502, 0.5616], ["O", 0.2032, 0.9294, 0.8217], ["O", 0.9017, 0.4774, 0.6937], ["O", 0.7389, 0.8868, 0.6297], ["O", 0.7172, 0.7136, 0.5302], ["Zr", 0.835, 0.0504, 0.6454], ["Zr", 0.2065, 0.0065, 0.891], ["Y", 0.3718, 0.8201, 0.6506], ["O", 0.596, 0.2319, 0.968], ["O", 0.3741, 0.8663, 0.8802], ["O", 0.6627, 0.4851, 0.7018], ["Zr", 0.1148, 0.3095, 0.8091], ["O", 0.517, 0.2695, 0.8056], ["Y", 0.6806, 0.8367, 0.7011], ["O", 0.5638, 0.7979, 0.8306], ["O", 0.3499, 0.1885, 0.6569], ["O", 0.1655, 0.8352, 0.9121], ["O", 0.0615, 0.015, 0.5136], ["O", 0.2274, 0.3654, 0.8662], ["Zr", 0.51, 0.1091, 0.6671], ["O", 0.4384, 0.496, 0.7765], ["O", 0.3051, 0.9936, 0.6078], ["Zr", 0.2237, 0.5562, 0.648], ["O", 0.1689, 0.1872, 0.7026], ["O", 0.6797, 0.478, 0.7862], ["O", 0.1458, 0.493, 0.7917], ["O", 0.4903, 0.1862, 0.7267], ["Y", 0.0146, 0.1307, 0.5641], ["O", 0.543, 0.6041, 0.5871], ["Zr", 0.5844, 0.1046, 0.7935], ["O", 0.9966, 0.9801, 0.7493], ["Zr", 0.7905, 0.5706, 0.7372], ["O", 0.3012, 0.1712, 0.5268], ["O", 0.2096, 0.9076, 0.683], ["O", 0.8436, 0.4297, 0.4837], ["Zr", 0.6478, 0.1803, 0.9082], ["O", 0.6431, 0.9995, 0.9459], ["O", 0.6437, 0.5596, 0.8647], ["Y", 0.0546, 0.8127, 0.7071], ["O", 0.9942, 0.269, 0.7612], ["O", 0.9851, 0.3531, 0.8549], ["O", 0.7153, 0.9733, 0.7837], ["O", 0.0117, 0.0177, 0.6317], ["O", 0.496, 0.1474, 0.5901], ["O", 0.0074, 0.6806, 0.9561], ["Zr", 0.5772, 0.3656, 0.7501], ["O", 0.0484, 0.5537, 0.5076], ["Zr", 0.2793, 0.5801, 0.7554], ["Zr", 0.2871, 0.709, 0.906], ["O", 0.8692, 0.8769, 0.4916], ["O", 0.464, 0.3948, 0.6975], ["O", 0.895, 0.1037, 0.8182], ["O", 0.5944, 0.0683, 0.8599], ["O", 0.5587, 0.7116, 0.6604], ["O", 0.3633, 0.8743, 0.9815], ["O", 0.4884, 0.715, 0.9449], ["O", 0.5099, 0.3196, 0.8924], ["O", 0.636, 0.3873, 0.6068], ["Zr", 0.9194, 0.5834, 0.6422], ["O", 0.75, 0.6248, 0.6181], ["O", 0.79, 0.995, 0.7056], ["O", 0.1681, 0.636, 0.8654], ["O", 0.9017, 0.186, 0.6849], ["O", 0.8225, 0.1383, 0.5837], ["O", 0.672, 0.1524, 0.6475], ["Zr", 0.4155, 0.0001, 0.5551], ["O", 0.8973, 0.498, 0.5812], ["O", 0.3842, 0.4629, 0.6227], ["O", 0.2981, 0.6842, 0.5166], ["O", 0.9014, 0.5513, 0.788], ["O", 0.3412, 0.1147, 0.87], ["O", 0.4175, 0.6091, 0.869], ["Y", 0.03, 0.3271, 0.692], ["Zr", 0.5313, 0.6136, 0.8173], ["Zr", 0.7474, 0.8282, 0.8154], ["O", 0.2176, 0.0566, 0.9536], ["Y", 0.5718, 0.8676, 0.9011], ["O", 0.281, 0.2721, 0.7834], ["Zr", 0.8621, 0.1253, 0.7488], ["Y", 0.806, 0.4591, 0.8464]]}, "definitions": "The barrier for holes is the channel's valence edge less the insulator's, and that for electrons is the insulator's conduction edge less the channel's. By our own rule, the glass's valence edge passes over one filled level for every 20 anions, which in oxides usually puts it 0.2 to 0.7 eV under the highest, and with nitrogen can put it further. Its conduction edge passes over up to as many empty levels that are spread over fewer than ten atoms.", "run_times": ["r²SCAN and HSE06 on the channel's crystal in our DFT code (8 atoms): 44 s on 16 vCPUs (Intel Xeon).", "melt, quench and vibrations of the glass with PET-MAD, 6 runs (97 atoms): 1,928 to 1,986 s each on 4 vCPUs (AMD EPYC).", "r²SCAN relaxation of the glass in our DFT code, 6 runs (97 atoms): 87 to 364 s each on 16 vCPUs (AMD EPYC, Intel Xeon).", "levels of the glass in our DFT code, once with HSE06 and twice with dielectric-dependent PBE0, 6 runs (97 atoms): 186 to 723 s each on 16 vCPUs (AMD EPYC, Intel Xeon).", "melt and quench of the insulator on the channel with PET-MAD, 10 runs (218 atoms): 545 to 1,784 s each on 16 vCPUs (AMD EPYC, Intel Xeon).", "r²SCAN relaxation of the stack in our DFT code, 10 runs (218 atoms): 170 to 434 s each on 16 vCPUs (AMD EPYC, Intel Xeon)."]}